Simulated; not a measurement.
{"formula": "ZnIn2Te3S", "space_group": "P1", "property": "orbital make-up of the electronic states", "method": {"name": "r²SCAN+rVV10, with Löwdin's projections of the states", "program": "our DFT code", "known_error": "In our tests on 61 crystals, our DFT code and VASP agreed within 0.05 eV on a centre and 1 point on a share nine times in ten, but another choice of orbitals often changes a share by 10 to 60% of itself, and typically moves a centre by 0.1 eV, or by 0.3 for an early metal's d and 0.7 for a metal's p."}, "notes": ["Our DFT code projects the states on free atoms' orbitals, made orthogonal by Löwdin's method, and our own script averages over energy, so counts and shares are approximate.", "A shell's centre is the mean energy of the middle 80% of its filled states, over all its element's atoms, and its marks are the means around their 10% and 90% points. Its count includes its share of the bonds, so a formally empty shell has one too.", "In our tests against measurement (in arXiv:1505.05245 and arXiv:2007.11150), r²SCAN put the d states of Zn and Cd 1.6 to 3.2 eV too high.", "Energies are from the valence-band top, and states are counted down to −17 eV. A shell may have gaps between its marks, so its centre is a mean and needn't be a level. Weight in a distant band can pull a mark far out, and the centre too.", "The shares of the highest filled and the lowest empty state are means over any states that are degenerate with them. Those within 0.3 eV can differ, since a flatter band nearby can outweigh that state.", "The rest of the states lies in shells that aren't named, such as most elements' outer s, or in no orbital, as between the atoms. Most metals' empty p shells aren't projected on, so their neighbours' counts and shares take in part of that weight.", "These states are calculated without spin–orbit coupling, which would split In 5p and Te 5p.", "The remaining notes are on the crystal's structure and ground state.", "The gap in r²SCAN+rVV10 is typically 20 to 30% too narrow, by our tests.", "With spin–orbit coupling a gap in r²SCAN+rVV10 is usually too narrow, so it needn't be nearer the real one than the gap without."], "structure": {"cell": {"a": 5.999, "b": 6.02, "c": 7.331, "alpha": 65.91, "beta": 65.92, "gamma": 89.04}, "sites": [["Zn", "1a", 0, 0, 0], ["In", "1a", 0.5282, 0.4681, 0.0057], ["In", "1a", 0.7731, 0.2366, 0.5255], ["Te", "1a", 0.1465, 0.055, 0.2764], ["Te", "1a", 0.3651, 0.8526, 0.7408], ["Te", "1a", 0.611, 0.6349, 0.2794], ["S", "1a", 0.9005, 0.3481, 0.7685]], "relaxed_in": "r²SCAN+rVV10", "starting_structure": "a calculated one from the Open Quantum Materials Database"}, "values": {"filled_shells": {"Zn 3d": {"electrons_per_atom": 10.0, "centre_eV": -6.8, "lower_mark_eV": -6.9, "upper_mark_eV": -6.6}, "In 5s": {"electrons_per_atom": 1.1, "centre_eV": -6.07, "lower_mark_eV": -11.6, "upper_mark_eV": -3.5}, "In 5p": {"electrons_per_atom": 1.7, "centre_eV": null, "lower_mark_eV": null, "upper_mark_eV": -1.3}, "Te 5s": {"electrons_per_atom": 1.8, "centre_eV": -10.77, "lower_mark_eV": -11.5, "upper_mark_eV": -6.8}, "Te 5p": {"electrons_per_atom": 4.5, "centre_eV": -2.18, "lower_mark_eV": -5.0, "upper_mark_eV": -0.6}, "S 3p": {"electrons_per_atom": 4.8, "centre_eV": -2.97, "lower_mark_eV": -5.6, "upper_mark_eV": -1.2}}, "shares_within_0.3_eV_of_the_valence_band_top_percent": {"Te 5p": 82, "S 3p": 8, "In 5p": 4, "Te 5s": 2, "Zn 3d": 1, "In 5s": 1, "the rest": 3}, "shares_within_0.3_eV_of_the_conduction_band_bottom_percent": {"In 5s": 32, "Te 5p": 25, "In 5p": 10, "S 3p": 6, "Te 5s": 5, "the rest": 21}, "shares_of_the_highest_filled_state_percent": {"Te 5p": 80, "S 3p": 11, "In 5p": 3, "Te 5s": 2, "Zn 3d": 1, "In 5s": 1, "the rest": 2}, "shares_of_the_lowest_empty_state_percent": {"In 5s": 34, "Te 5p": 22, "Te 5s": 11, "S 3p": 6, "In 5p": 3, "the rest": 24}}, "ground_state": {"method": "r²SCAN+rVV10", "program": "our DFT code", "energy_above_hull_meV_per_atom": 42, "magnetic_order": "none"}, "notes_on_the_results": {"notes": ["Part of In 5p lies far down, among the s bands, which pull its lower mark down to −11.6 eV, and can pull its centre too, which comes out at −4.73 eV, so neither is given as a value."]}, "run_times": {"this_property": ["Our DFT code, r²SCAN+rVV10 single point with density of states (7 atoms, 100 k-points, 990-point k-mesh for the density of states): 56 s on 16 vCPUs (AMD EPYC)."]}}